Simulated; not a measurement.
{"formula": "C28H28N2Ni2O14", "space_group": "P-1", "property": "effective masses", "method": {"name": "r²SCAN+rVV10 without spin–orbit coupling or phonons, as the bare bands' conductivity masses, averaged over each edge's carriers at 300 K", "program": "The DFT code and BoltzTraP2 26.3.1"}, "notes": ["A carrier's mass is the harmonic mean over directions.", "The distance to the next band is the least at one k-point, among the states within 0.1 eV of the edge.", "The moments are held in their order, which a real crystal may have lost at 300 K. Another order, even of nearly the same energy, can halve or double a heavy mass.", "Values are capped at 50 mₑ. A heavier mass is only rough, and the interpolation's noise can make it far too light.", "Coordinates of k are in the reciprocal axes of the conventional cell.", "The remaining notes are on the crystal's structure and ground state.", "Without a U, the gap in r²SCAN+rVV10 of a compound with moments on an open d shell can be several times too narrow.", "r²SCAN+rVV10 can choose the wrong magnetic order, or give one to a crystal that really has none."], "caution": "Some of these results are doubtful; see the notes after them.", "values": {"electron_mass_mₑ": "over 50", "electron_masses_by_direction_mₑ": {"at 21° from [10−1]": "over 50", "at 19° from [1−11]": "over 50", "at 20° from the normal to the ac plane": "over 50"}, "electron_density_of_states_mass_mₑ": 21, "effective_density_of_conduction_states_at_300_K_per_cm3": 2.3e+21, "conduction_bottom_at": "zone-boundary point k = (0.5, 0, −0.5)", "distance_to_the_next_conduction_band_of_its_spin_eV": 0.85, "hole_mass_mₑ": "over 50", "hole_masses_by_direction_mₑ": {"at 9° from [11−1]": "over 50", "at 12° from [111]": "over 50", "at 20° from [1−10]": "over 50"}, "hole_density_of_states_mass_mₑ": 21, "effective_density_of_valence_states_at_300_K_per_cm3": 2.4e+21, "valence_top_at": "zone-boundary point k = (0, 0, 0.5)", "distance_to_the_next_valence_band_of_its_spin_eV": 0.05}, "structure": {"cell": {"a": 6.534, "b": 9.679, "c": 11.561, "alpha": 96.58, "beta": 109.01, "gamma": 100.47}, "sites": [["N", "2i", 0.0521, 0.3436, 0.1648], ["H", "2i", 0.0887, 0.8186, 0.4707], ["H", "2i", 0.1631, 0.1693, 0.6452], ["H", "2i", 0.1065, 0.0223, 0.4001], ["H", "2i", 0.2555, 0.5107, 1.0028], ["H", "2i", 0.2761, 0.5011, 0.4461], ["H", "2i", 0.317, 0.3933, 0.9158], ["H", "2i", 0.3029, 0.7862, 0.6592], ["H", "2i", 0.2741, 0.7227, 0.8506], ["H", "2i", 0.3123, 0.0222, 0.7752], ["H", "2i", 0.3226, 0.9674, -0.0393], ["H", "2i", 0.3527, 0.1587, 0.0528], ["H", "2i", 0.3775, 0.3911, 0.172], ["H", "2i", 0.4672, 0.5856, 0.4082], ["H", "2i", 0.3966, 0.2314, 0.4272], ["Ni", "2i", 0.0576, 0.547, 0.227], ["C", "2i", 0.0117, 0.0712, 0.0352], ["C", "2i", 0.0371, 0.2316, 0.6202], ["C", "2i", 0.1387, 0.7563, 0.8715], ["C", "2i", 0.1501, 0.3787, 0.6095], ["C", "2i", 0.1642, 0.8919, 0.9343], ["C", "2i", 0.2096, 0.1763, 0.0744], ["C", "2i", 0.2243, 0.3086, 0.1398], ["C", "2i", 0.2325, 0.8783, 0.2991], ["C", "2i", 0.2354, 0.011, 0.3625], ["C", "2i", 0.4319, 0.88, 0.67], ["C", "2i", 0.4378, 0.0107, 0.7349], ["C", "2i", 0.396, 0.8657, 0.2461], ["C", "2i", 0.4096, 0.735, 0.1669], ["C", "2i", 0.4011, 0.1307, 0.378], ["O", "2i", 0.0682, 0.7612, 0.2883], ["O", "2i", 0.1395, 0.4902, 0.6717], ["O", "2i", 0.234, 0.4684, 0.9172], ["O", "2i", 0.2501, 0.3735, 0.5334], ["O", "2i", 0.3082, 0.5711, 0.3949], ["O", "2i", 0.2613, 0.6183, 0.1401], ["O", "2i", 0.4334, 0.2531, 0.8731]], "relaxed_in": "r²SCAN+rVV10", "starting_structure": "a measured one from the Crystallography Open Database"}, "ground_state": {"method": "r²SCAN+rVV10", "program": "dft", "energy_above_hull_meV_per_atom": 176, "magnetic_order": "antiferromagnetic", "kind_of_order_is_decided_in_this_method": false}, "notes_on_the_results": {"notes": ["The conduction band comes within 0.02 eV of its bottom at the zone-boundary point k = (0.5, −0.5, 0) too.", "Electrons, whose edge lies at the zone-boundary point k = (0.5, 0, −0.5): 330 mₑ at 21° from [10−1], 500 at 19° from [1−11] and 730 at 20° from the normal to the ac plane, with a harmonic mean of 470. Their band comes within 0.02 eV of that edge at the zone-boundary point k = (0.5, −0.5, 0), where the gap counts as direct. Their density-of-states mass, with all bands and valleys, is 20.5 mₑ. At the edge's own wavevector, the next band of its spin lies 0.89 eV higher. Among the states within 0.1 eV of the edge, that vertical distance falls to about 0.85 eV.", "The valence band comes within 0.02 eV of its top at the zone-boundary point k = (0.5, −0.5, 0) too.", "Holes, whose edge lies at the zone-boundary point k = (0, 0, 0.5): 330 mₑ at 9° from [11−1], 480 at 12° from [111] and 870 at 20° from [1−10], with a harmonic mean of 480. Their band comes within 0.02 eV of that edge at the zone-boundary point k = (0.5, −0.5, 0), where the gap counts as direct. Their density-of-states mass, with all bands and valleys, is 21.1 mₑ. At the edge's own wavevector, the next band of its spin lies 0.07 eV lower. Among the states within 0.1 eV of the edge, that vertical distance falls to about 0.05 eV.", "HSE06 puts the valence top at zone-boundary point k = (0.5, 0, −0.5), so the holes' masses may differ from these.", "The remaining notes are on the crystal's structure and ground state.", "The crystal's relaxation moved far from the starting structure.", "The magnetic order is undecided, since the lowest states are too close to rank with confidence.", "The gap depends on the order: in r²SCAN+rVV10 and on the same k-points, another state, with a net moment of 2.0 μB per formula unit, has a gap that is 0.06 eV narrower."], "on_the_method": {"known_error": "We have no test on magnets or on crystals of molecules or on bands as narrow as its electrons' and holes', whose masses depend strongly on the functional, and whose real carriers often hop as small polarons."}}, "run_times": {"this_property": ["r²SCAN+rVV10 single point with band energies, 5 runs (74 atoms, 72 k-points, spin-polarised): from 2.8 min (bands at 1 k-point) to 11 min (bands at 320 k-points) on 16 vCPUs (Intel Xeon), summing to 30 min.", "BoltzTraP2, band interpolation and Boltzmann transport (74 atoms, 14 bands, 50 irreducible k-points): 3 s on 4 vCPUs (AMD EPYC).", "Together these used 7.9 vCPU-hours."]}}